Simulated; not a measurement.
{"material": "amorphous TiO₂", "defect": "Re in place of Ti", "method": "These results are calculated by density functional theory, in the hybrid HSE06 unless a key names another functional. The film is modelled by 6 periodic cells, with no surface, which were chosen from 8 for a low energy and a wide gap. First the learned potential PET-MAD-S 1.6 quenched them from the melt at about 50 K/ps, with springs to keep hot anions from pairing. r²SCAN then aged each by keeping whichever of over 100 local disturbances lowered it, and r²SCAN+rVV10 relaxed it to zero stress. Plain r²SCAN then relaxed its atoms once more. Each site is a random Ti atom of a cell. The film only relaxes about the defect, and isn't melted or annealed with it, so an impurity that was there during growth may be bonded otherwise. Our plane-wave PAW DFT code relaxed each charge at fixed volume and spin, first in r²SCAN (500 eV) from distorted starts and from the neighbouring charges' structures, and then in HSE06 (450 eV) from the best of those, at Γ. Spin–orbit coupling and zero-point motion are left out. Charged cells have Kumagai and Oba's correction, and vertical levels that of Gake et al., both in our own code, with the film's dielectric constants from perturbation theory in r²SCAN, at Γ in one to three of its cells.", "known_error": "In our tests, mostly on vacancies, H and main-group guests in oxides and nitrides, a site's thermodynamic level in HSE06 moved by 0.05 eV in VASP at the same structures (root mean square), by 0.2 in a cell four times as large, and by 0.2 with 60% more starts, which moved a mean of six sites by 0.1. Most hardly moved, and a few by 1 eV or more. Those starts moved HSE06's vertical levels by 0.4 eV, and formation energies in both HSE06 and r²SCAN by 0.2, apart from two sites in Si₃N₄. Where we compared them, HSE06's gaps of such cells lay from about 1.5 eV under measured ones (SiO₂ and AlN) to about 1 over (Nb₂O₅), so whether a level near an edge is in a real film's gap isn't settled.", "check_against_measurements": "In HSE06, eleven vertical levels in amorphous oxides were 0.9 eV from measured absorption, photoemission and detrapping energies (root mean square), which misses our bar of 0.6, though an absorption also has the attraction that these leave out. The error in a change was 1.2 eV, against 2.1 for predicting none. HSE06's thermodynamic levels in two silicate glasses failed against redox potentials in melts: under 80% of pairs were in order, and changes were worse than predicting none. A melt compensates each charge and these cells don't, and the errors follow the defect's charge, by about 1 eV for each unit.", "definitions": "A level is the Fermi level at which two relaxed charges are equal in energy, whatever barrier lies between them. A vertical level keeps the atoms of its first charge, and has no attraction between electron and hole. Each method's edges are its own highest filled and lowest empty levels of the same cell with nothing added. They can be tail states, and they and the film's own traps can lie on the miscoordinated atoms that a fast quench leaves. U is the level at which a charge gains an electron less that at which it loses one. It is given only at sites where every carrier is on or beside the defect, and the spin on the Re changes in both steps with no bond between anions made or broken, so its mean needn't be the difference of the mean levels. A carrier counts as spread if under about half of it lies in a sphere of 15 atoms' volume. So small a cell can't hold a shallow, hydrogen-like state. A state with no unpaired electron is spin-restricted. Each method has its own state of each charge, which is the lowest that it found, except that one with a spread carrier has to be 0.7 eV lower to count, and one with a carrier trapped elsewhere 0.5 eV. Charges that weren't tried can be lower, as the film itself can trap further carriers. A bond is any contact within 0.45 Å of the covalent radii's sum that no third atom bridges at over 80°. Formation energies have the Fermi level at the method's own valence edge, and exchange atoms with hcp Re and ω-Ti. They leave out what the glass itself gained, where undoing the defect shows a gain. If the Re held all the change, its formal valence would be the charge plus 4. An atom's spin or share is that in its Voronoi cell.", "charges_tried": ["+3", "+2", "+1", "0", "−1"], "site": "5 of 6", "place_angstrom": [2.67, 6.98, 1.54], "bonds_of_the_Ti_that_was_there_in_r2scan": "O at 1.85, O at 1.86, O at 1.89, O at 1.98, O at 2.04, O at 2.14 Å", "the_host_cells_atoms_by_number_of_bonds_in_r2scan": {"O": {"2": 16, "3": 49, "4": 7}, "Ti": {"5": 12, "6": 21, "7": 3}}, "structure_before_relaxing_made_from_the_r2scan_host": {"lattice_angstrom": [[10.598, 0.088, -0.123], [0.089, 10.547, -0.091], [-0.128, -0.089, 11.126]], "positions_angstrom": {"O1": [3.13, 9.48, 5.54], "O2": [3.75, 8.34, 9.42], "O3": [0.63, 1.91, 8.08], "O4": [7.34, 2.26, 3.4], "O5": [7.53, 2.37, 9.15], "O6": [6.27, 10.16, 5.37], "O7": [8.81, 9.53, 0.02], "O8": [8.12, 7.13, 4.63], "O9": [8.92, 0.26, 5.01], "O10": [9.63, 1.46, 10.42], "O11": [5.44, 4.07, 9.72], "O12": [1.95, 5.38, 2.14], "O13": [6.67, 7.08, 6.96], "O14": [5.39, 8.2, 3.67], "O15": [3.64, 4.04, 0.66], "O16": [0.79, 0.66, 3.8], "O17": [9.02, 5.43, 6.49], "O18": [6.1, 1.52, 6.97], "O19": [10.34, 7.64, 5.94], "O20": [7.91, 5.31, 10.35], "O21": [2.17, 3.1, 3.22], "O22": [5.11, 6.12, 11.08], "O23": [2.23, 6.89, 5.01], "O24": [5.13, 3.42, 3.04], "O25": [3.52, 4.98, 4.67], "O26": [7.21, 5.79, 2.03], "O27": [8.35, 9.03, 6.47], "O28": [0.64, 10.0, 6.58], "O29": [6.01, 10.56, 2.42], "O30": [3.5, 0.93, 7.66], "O31": [9.66, 4.08, 8.82], "O32": [0.9, 4.98, 6.38], "O33": [2.56, 6.31, 10.87], "O34": [4.18, 6.16, 2.51], "O35": [1.37, 2.35, 0.89], "O36": [4.38, 1.67, 1.07], "O37": [5.25, 1.43, 9.38], "O38": [9.12, 7.21, 8.45], "O39": [0.69, 5.95, 9.11], "O40": [3.6, 5.98, 8.48], "O41": [7.16, 1.04, 0.64], "O42": [3.0, 0.09, 2.86], "O43": [9.89, 7.13, 0.0], "O44": [0.43, 8.78, 4.14], "O45": [6.05, 5.76, 4.3], "O46": [0.76, 10.27, 1.14], "O47": [2.78, 3.23, 9.5], "O48": [1.81, 7.35, 7.38], "O49": [5.58, 9.85, 10.35], "O50": [8.08, 4.43, 4.51], "O51": [7.53, 10.13, 8.44], "O52": [6.28, 7.63, 9.26], "O53": [3.29, 3.84, 7.0], "O54": [4.33, 6.8, 6.23], "O55": [10.52, 4.6, 0.42], "O56": [8.95, 1.49, 7.19], "O57": [2.75, 0.55, 10.2], "O58": [6.61, 8.27, 1.22], "O59": [4.0, 8.55, 0.94], "O60": [9.91, 2.73, 2.27], "O61": [2.97, 8.24, 3.13], "O62": [1.12, 8.0, 1.58], "O63": [0.93, 8.61, 9.83], "O64": [8.27, 8.79, 3.0], "O65": [1.73, 1.91, 5.9], "O66": [6.5, 4.29, 7.0], "O67": [9.08, 0.44, 2.24], "O68": [4.9, 9.3, 7.54], "O69": [9.97, 2.68, 5.0], "O70": [6.81, 3.5, 1.24], "O71": [4.1, 1.34, 4.84], "O72": [-0.13, 4.94, 3.57], "Ti73": [7.53, 0.26, 6.55], "Ti74": [-0.62, 4.42, 5.19], "Ti75": [2.81, 5.58, 6.51], "Ti76": [0.62, 4.04, 2.14], "Ti77": [2.39, 1.54, 4.17], "Ti78": [2.83, 2.16, 11.14], "Ti79": [10.36, 1.41, 0.96], "Ti80": [6.63, 4.93, 0.08], "Ti81": [4.56, 0.14, 6.1], "Ti82": [7.0, 7.32, 3.13], "Ti83": [5.91, 1.85, 1.92], "Ti84": [4.88, 7.5, 7.9], "Ti85": [9.0, 1.65, 3.63], "Ti86": [9.2, 8.66, 4.8], "Ti87": [9.77, 5.48, 10.18], "Ti88": [9.52, 2.36, 8.8], "Ti89": [4.16, 10.36, 9.14], "Ti90": [2.43, 2.4, 7.66], "Ti91": [1.58, 8.54, 5.8], "Ti92": [3.72, 4.79, 10.17], "Ti93": [6.8, 0.66, 9.95], "Ti94": [6.84, 4.29, 3.14], "Ti95": [7.78, 9.87, 1.47], "Ti96": [1.46, 9.57, 2.8], "Ti97": [10.57, 8.75, 0.02], "Ti98": [10.46, 6.39, 7.28], "Ti99": [7.19, 5.58, 5.88], "Ti100": [4.5, 9.42, 2.48], "Ti101": [0.01, 1.09, 6.36], "Ti102": [2.07, 7.3, 9.3], "Ti103": [7.72, 8.19, 8.07], "Ti104": [3.97, 6.92, 4.31], "Ti105": [6.11, 2.94, 8.19], "Ti106": [3.55, 4.41, 2.94], "Ti107": [5.35, 7.99, 10.91], "Re108": [2.67, 6.98, 1.54]}}, "gap_in_hse06_ev": 4.22, "gap_in_r2scan_ev": 2.98, "levels": [{"charges": "+3/+2", "above_valence_edge_in_hse06_ev": 2.09, "below_conduction_edge_in_hse06_ev": 2.12, "above_valence_edge_in_r2scan_ev": 1.61}, {"charges": "+2/+1", "above_valence_edge_in_hse06_ev": 2.43, "below_conduction_edge_in_hse06_ev": 1.79, "above_valence_edge_in_r2scan_ev": 1.88}, {"charges": "+1/0", "above_valence_edge_in_hse06_ev": 2.78, "below_conduction_edge_in_hse06_ev": 1.43, "above_valence_edge_in_r2scan_ev": 2.14}, {"charges": "0/−1", "above_valence_edge_in_hse06_ev": 3.64, "below_conduction_edge_in_hse06_ev": 0.58, "above_valence_edge_in_r2scan_ev": 3.19, "notes_on_hse06": ["Here a carrier lies mainly on the film's atoms beyond the defect's first neighbours at charge −1, in a trap that the film has anyway or that the defect made."]}], "vertical_levels": [{"from_charge": "+3", "to_charge": "+2", "above_valence_edge_in_hse06_ev": 3.02, "below_conduction_edge_in_hse06_ev": 1.2}, {"from_charge": "+2", "to_charge": "+3", "above_valence_edge_in_hse06_ev": 1.1, "below_conduction_edge_in_hse06_ev": 3.12}, {"from_charge": "+2", "to_charge": "+1", "above_valence_edge_in_hse06_ev": 3.44, "below_conduction_edge_in_hse06_ev": 0.77}, {"from_charge": "+1", "to_charge": "+2", "above_valence_edge_in_hse06_ev": 1.35, "below_conduction_edge_in_hse06_ev": 2.87}, {"from_charge": "+1", "to_charge": "0", "above_valence_edge_in_hse06_ev": 3.77, "below_conduction_edge_in_hse06_ev": 0.45}, {"from_charge": "0", "to_charge": "+1", "above_valence_edge_in_hse06_ev": 1.8, "below_conduction_edge_in_hse06_ev": 2.41}], "u_by_charge_in_hse06_ev": {"+2": 0.33, "+1": 0.36}, "states_in_hse06": [{"charge": "+3", "unpaired_electrons": 0, "lowest_of_the_charges_tried_at_fermi_levels": "below 2.09 eV", "formation_energy_in_r2scan_ev": 0.64, "correction_included_in_hse06_ev": 0.67, "bonds_of_the_added_Re": "O at 1.74, O at 1.77, O at 1.78, O at 1.92, O at 1.95, O at 1.98 Å", "unpaired_electrons_tried_in_either_method": [0], "starts": {"HSE06": 2, "r²SCAN": 8}, "largest_force_ev_per_angstrom": 0.009, "relaxed_positions_of_atoms_that_moved_over_0.15_angstrom": {"O1": [3.13, 9.3, 5.41], "O6": [6.19, 10.13, 5.55], "O7": [8.65, 9.49, -0.01], "O10": [9.71, 1.32, 10.45], "O18": [6.4, 1.73, 6.91], "O31": [9.75, 4.0, 8.96], "O33": [2.51, 6.4, 10.99], "O46": [0.66, 10.1, 1.17], "O56": [9.06, 1.4, 7.27], "O58": [6.36, 8.4, 1.33], "O59": [3.88, 8.4, 0.96], "O68": [4.77, 9.22, 7.57], "O72": [-0.03, 4.83, 3.62], "Ti76": [0.62, 3.9, 2.19], "Ti81": [4.39, -0.09, 6.08], "Ti92": [3.84, 4.7, 10.1], "Ti97": [10.39, 8.77, -0.1], "Ti105": [6.26, 2.94, 8.17]}}, {"charge": "+2", "unpaired_electrons": 1, "carriers": "on or beside the defect", "lowest_of_the_charges_tried_at_fermi_levels": "above 2.09 eV and below 2.43 eV", "formation_energy_in_r2scan_ev": 2.25, "correction_included_in_hse06_ev": 0.36, "bonds_of_the_added_Re": "O at 1.76, O at 1.83, O at 1.85, O at 1.92, O at 1.96, O at 2.10 Å", "atoms_with_most_spin": [{"atom": "Re108", "spin": 0.67}, {"atom": "O62", "spin": 0.13, "from_the_added_atom_angstrom": 1.9, "bonds": "Re at 1.85, Ti at 2.03, Ti at 2.08 Å"}], "unpaired_electrons_tried_in_either_method": [1], "starts": {"HSE06": 2, "r²SCAN": 10}, "largest_force_ev_per_angstrom": 0.016, "relaxed_positions_of_atoms_that_moved_over_0.15_angstrom": {"O1": [3.14, 9.33, 5.41], "O6": [6.21, 10.15, 5.52], "O18": [6.4, 1.73, 6.9], "O33": [2.55, 6.42, 10.98], "O56": [9.06, 1.4, 7.26], "O58": [6.44, 8.38, 1.29], "Ti81": [4.4, -0.06, 6.06], "Ti92": [3.84, 4.72, 10.09]}}, {"charge": "+1", "unpaired_electrons": 2, "carriers": "on or beside the defect", "lowest_of_the_charges_tried_at_fermi_levels": "above 2.43 eV and below 2.78 eV", "formation_energy_in_r2scan_ev": 4.13, "correction_included_in_hse06_ev": 0.15, "bonds_of_the_added_Re": "O at 1.87, O at 1.88, O at 1.90, O at 1.96, O at 2.04, O at 2.04 Å", "atoms_with_most_spin": [{"atom": "Re108", "spin": 1.36}, {"atom": "O33", "spin": 0.11, "from_the_added_atom_angstrom": 1.9, "bonds": "Re at 1.88, Ti at 1.95, Ti at 2.10 Å"}, {"atom": "O62", "spin": 0.11, "from_the_added_atom_angstrom": 1.9, "bonds": "Re at 1.87, Ti at 2.00, Ti at 2.06 Å"}], "unpaired_electrons_tried_in_either_method": [0, 2], "starts": {"HSE06": 2, "r²SCAN": 10}, "largest_force_ev_per_angstrom": 0.033, "relaxed_positions_of_atoms_that_moved_over_0.15_angstrom": {"O18": [6.31, 1.68, 6.94], "Ti81": [4.41, -0.01, 6.09], "Re108": [2.84, 6.97, 1.48]}}, {"charge": "0", "unpaired_electrons": 3, "carriers": "on or beside the defect", "lowest_of_the_charges_tried_at_fermi_levels": "above 2.78 eV and below 3.64 eV", "formation_energy_in_r2scan_ev": 6.27, "bonds_of_the_added_Re": "O at 1.95, O at 1.96, O at 2.00, O at 2.00, O at 2.01, O at 2.07 Å", "atoms_with_most_spin": [{"atom": "Re108", "spin": 2.1}, {"atom": "O62", "spin": 0.13, "from_the_added_atom_angstrom": 2.0, "bonds": "Ti at 1.90, Re at 1.96, Ti at 2.00 Å"}, {"atom": "O33", "spin": 0.11, "from_the_added_atom_angstrom": 2.0, "bonds": "Ti at 1.91, Ti at 1.98, Re at 2.00 Å"}, {"atom": "O12", "spin": 0.1, "from_the_added_atom_angstrom": 1.9, "bonds": "Ti at 1.86, Re at 1.95, Ti at 2.02 Å"}], "other_minima": [{"uncorrected_energy_over_this_in_hse06_ev": 0.58, "unpaired_electrons": 1}], "unpaired_electrons_tried_in_either_method": [1, 3], "starts": {"HSE06": 3, "r²SCAN": 11}, "largest_force_ev_per_angstrom": 0.043}, {"charge": "−1", "unpaired_electrons": 2, "carriers": "some trapped elsewhere in the film", "lowest_of_the_charges_tried_at_fermi_levels": "above 3.64 eV", "formation_energy_in_r2scan_ev": 9.47, "correction_included_in_hse06_ev": -0.07, "bonds_of_the_added_Re": "O at 1.95, O at 1.96, O at 1.99, O at 2.00, O at 2.00, O at 2.07 Å", "atoms_with_most_spin": [{"atom": "Re108", "spin": 2.09}, {"atom": "Ti75", "spin": -0.8, "from_the_added_atom_angstrom": 5.2, "bonds": "O at 1.97, O at 2.04, O at 2.04, O at 2.11, O at 2.16, O at 2.21, O at 2.24 Å"}, {"atom": "O62", "spin": 0.13, "from_the_added_atom_angstrom": 2.0, "bonds": "Ti at 1.90, Re at 1.96, Ti at 2.00 Å"}, {"atom": "O33", "spin": 0.12, "from_the_added_atom_angstrom": 2.0, "bonds": "Ti at 1.91, Ti at 1.99, Re at 1.99 Å"}], "other_minima": [{"uncorrected_energy_over_this_in_hse06_ev": 0.0, "unpaired_electrons": 4}, {"uncorrected_energy_over_this_in_hse06_ev": 0.54, "unpaired_electrons": 0, "carriers": "on or beside the defect"}], "unpaired_electrons_tried_in_either_method": [0, 2, 4], "starts": {"HSE06": 3, "r²SCAN": 11}, "largest_force_ev_per_angstrom": 0.034, "relaxed_positions_of_atoms_that_moved_over_0.15_angstrom": {"O18": [6.24, 1.64, 6.95], "Ti81": [4.4, 0.03, 6.11]}}]}